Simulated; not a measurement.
{"material": "amorphous SiO₂/largely crystalline HfO₂ with an oxide layer of 75% Y and 25% Ga", "family": "dipole layers between amorphous silica and largely crystalline hafnia", "design": {"dopant": "Ga", "codopant": "Y", "share": 75}, "added_cations_1e14_per_cm2": {"Ga": 1.81, "Y": 5.44}, "method": "Learned potentials made this structure. NEP89 quenched the two films, and PET-MAD relaxed them, and then, with every mass set to 25 u, melted the middle of the stack at 5000 K, held it at 3200 K for 4.5 ps, cooled it to 1400 K in 9 ps and then to 100 K, and relaxed it. r²SCAN at 500 eV (PAW, Γ point, dipole correction) then relaxed it for up to 12 steps, towards 0.12 eV/Å. Atoms tagged 0 stayed where the potentials put them, and those tagged 2 moved as one body. The undoped stacks' and crystalline oxides' values were calculated beforehand in the DFT code, with the same PAW files. A threshold shift is the vacuum step of a blank, which is the same stack with a layer of HfO₂, less this stack's.", "check_against_measurements": "This method missed its check: for six elements, differences between mean shifts were 0.32 V off, where 0.25 was allowed and predicting no change gives 0.44. That supports a large change's direction, and not its size. The other quantities are unchecked. No measured shift was compared for Ga. Measured with Y alone, in other stacks: −0.14 V for 0.1 nm of its oxide, and −0.22 V for 0.7 nm (Zheng et al., IEEE Transactions on Electron Devices, 2022).", "limits": "There is no silicon channel, gate metal or fixed charge, and the layer was put at the interface by hand. The potentials have no explicit long-range electrostatics. PET-MAD's energies favour large dipoles more than r²SCAN's do, so it probably exaggerates differences between layers. The slab's free faces can set its gap. The melt's height is fixed by an assumed volume for each oxide, which the added thickness mostly repeats.", "note": "This is one small glass. Its step scatters from glass to glass by 0.6 to 1.2 V, depending on the layer, so only the mean of many is a prediction. A state's shares are as the DFT code divides it among the atoms, and another division would give other shares.", "zero_of_the_shifts": "The blank only adds HfO₂ to HfO₂, which should shift nothing, yet its vacuum step lies 0.26 ± 0.05 V from that of the stack with no layer, for an unknown cause. So the zero of these shifts is unsure by about that much, and those from the blank were mostly more negative than the measured ones. This layer's mean shift is negative from the blank and positive from the stack with no layer, so the calculation doesn't show which way it moves a threshold.", "threshold_shift_of_all_cells_V": {"mean": -0.229, "standard_error": 0.067, "cells": 128, "mean_from_the_stack_with_no_layer": 0.036}, "r2SCAN": {"vacuum_step_hafnia_less_silica_eV": -1.409, "slab_gap_eV": 4.31, "highest_filled_state_shares": {"O": 0.95, "Si": 0.0, "Hf": 0.05, "Ga": 0.0, "Y": 0.0}, "lowest_empty_state_shares": {"O": 0.55, "Si": 0.02, "Hf": 0.31, "Ga": 0.04, "Y": 0.08}, "threshold_shift_V": 0.433, "largest_force_left_eV_per_angstrom": 0.853, "dopants": {"Ga": {"effective_coordination_number": 4.23, "oxygen_bond_angstrom": 1.898, "share_of_its_oxygens_on_Si": 0.44, "share_of_its_oxygens_on_Hf": 0.56}, "Y": {"effective_coordination_number": 5.53, "oxygen_bond_angstrom": 2.281, "share_of_its_oxygens_on_Si": 0.41, "share_of_its_oxygens_on_Hf": 0.63}}, "Si_O_Si_bridges": 40, "oxygens_on_one_Si": 16, "O_O_bonds": 0}, "structure_from_the_learned_potentials": {"cell_angstrom": [10.5, 10.5, 29.0], "elements": "O O O O O O Si O Si Si Si O O O O O Si Si Si O O O O O O Si Si Si O O O Si O O O O Si O O O O Si O O O O Si Si O O Si Si O O Si O O O O O Si Si Si Si O O O Si O O O Si O O Hf O O Hf O Hf O O O Hf O Hf O O O O Hf O Hf Hf Hf Hf O O O O O O Hf O O O Hf O Hf O O O O Hf O O Hf Hf O O O Hf O O Hf O Hf O O O Hf Hf O O O Hf Hf O O O O Hf O O O Ga O O Y Y O Y Y O Y O O Y Ga O O O O O", "tags": "10111001101101000101001001100010000101111001000010001111001111100101010121112212222122111221211121121122211112112222121221122112211122122111222111111111111111111111", "positions_angstrom": [[7.781, 2.566, 9.821], [5.072, 6.774, 6.433], [5.553, 4.355, 9.714], [7.526, 4.769, 11.318], [1.836, 5.341, 12.24], [7.881, 7.636, 6.096], [1.552, 8.604, 6.438], [5.899, 8.801, 10.598], [3.996, 4.892, 9.687], [4.148, 9.952, 6.271], [8.393, 7.964, 14.526], [3.74, 6.237, 10.639], [2.979, 3.093, 6.34], [1.399, 10.302, 12.464], [3.766, 5.393, 8.163], [9.77, 1.144, 8.527], [4.413, 2.364, 6.572], [4.714, 9.144, 11.65], [8.202, 1.289, 8.931], [2.929, 3.822, 10.268], [1.189, 4.68, 7.922], [5.832, 3.13, 6.264], [3.301, 9.196, 10.801], [2.469, 7.542, 7.303], [9.342, 5.638, 5.374], [2.179, 6.443, 11.07], [4.59, 1.537, 11.668], [9.357, 4.074, 5.821], [6.7, 7.83, 8.287], [0.802, 9.751, 7.302], [1.292, 6.458, 9.729], [0.252, 5.694, 8.783], [4.373, 0.968, 5.723], [9.897, 6.681, 7.782], [2.63, 5.498, 5.84], [8.143, 7.428, 10.349], [3.447, 0.871, 8.725], [7.238, 7.185, 13.651], [0.841, 9.824, 9.909], [1.031, 2.855, 13.271], [9.476, 6.066, 12.272], [7.42, 2.819, 6.543], [1.883, 1.278, 8.541], [0.664, 2.094, 15.799], [0.444, 3.66, 5.733], [4.423, 2.023, 8.16], [1.805, 4.212, 6.465], [0.62, 0.262, 8.541], [9.704, 8.704, 13.889], [3.784, 10.035, 7.863], [9.432, 7.019, 6.242], [6.34, 7.835, 6.71], [5.042, 0.115, 12.308], [9.582, 5.152, 9.777], [7.179, 8.622, 9.653], [0.532, 4.756, 15.071], [8.34, 2.939, 5.135], [7.462, 1.465, 7.477], [2.547, 3.487, 18.011], [3.58, 2.36, 12.587], [3.485, 3.32, 16.689], [8.685, 5.964, 10.865], [1.203, 3.299, 14.823], [3.541, 6.37, 6.888], [8.438, 3.956, 7.219], [7.792, 10.187, 9.422], [2.795, 9.296, 5.565], [6.67, 3.538, 10.557], [5.598, 9.187, 6.145], [7.494, 8.873, 15.519], [0.24, 7.899, 5.699], [1.737, 9.385, 11.225], [7.597, 3.209, 21.847], [1.535, 7.79, 11.8], [2.207, 6.69, 19.767], [8.364, 3.992, 15.654], [7.596, 10.21, 21.847], [3.758, 1.455, 22.344], [5.326, 3.305, 19.206], [1.093, 6.704, 23.439], [7.641, 1.457, 23.804], [10.125, 6.706, 22.045], [10.124, 3.206, 22.047], [1.325, 3.248, 19.515], [2.388, 4.955, 23.815], [1.093, 3.204, 23.439], [8.552, 8.484, 20.214], [9.161, 6.601, 15.127], [3.895, 1.066, 10.269], [7.64, 4.957, 23.802], [6.348, 3.204, 23.434], [4.574, 8.204, 16.371], [9.01, 4.955, 22.331], [7.839, 6.652, 19.686], [7.394, 0.23, 16.289], [2.202, 10.179, 19.762], [10.447, 1.455, 23.86], [3.578, 10.153, 18.286], [3.598, 8.471, 20.196], [5.201, 1.454, 23.865], [7.985, 1.58, 17.83], [6.042, 4.856, 14.601], [1.094, 10.204, 23.44], [10.446, 4.956, 23.861], [2.347, 6.708, 21.858], [10.179, 3.289, 18.265], [6.487, 3.617, 16.101], [8.647, 4.957, 20.241], [10.055, 1.392, 17.429], [10.123, 10.204, 22.048], [6.37, 1.13, 19.998], [6.348, 9.888, 18.111], [4.871, 10.205, 22.052], [6.347, 6.704, 23.433], [2.388, 1.458, 23.816], [5.2, 8.454, 23.865], [2.456, 7.931, 16.338], [9.011, 1.455, 22.332], [2.649, 6.951, 14.717], [2.346, 3.209, 21.856], [7.598, 6.709, 21.846], [4.947, 5.173, 18.633], [3.413, 6.83, 18.128], [2.388, 8.457, 23.813], [3.76, 8.454, 22.342], [9.028, 1.41, 20.244], [4.823, 8.517, 18.326], [5.2, 4.954, 23.864], [7.64, 8.456, 23.801], [5.928, 6.956, 19.133], [7.924, 10.386, 19.63], [4.815, 1.387, 18.846], [10.446, 8.454, 23.861], [4.871, 3.205, 22.052], [4.534, 4.598, 16.741], [6.348, 10.204, 23.434], [9.011, 8.455, 22.331], [0.961, 5.174, 19.67], [1.029, 1.124, 18.921], [3.665, 5.22, 20.203], [4.872, 6.704, 22.05], [3.758, 4.954, 22.343], [2.346, 10.211, 21.857], [8.91, 6.958, 18.071], [6.978, 4.732, 17.954], [2.321, 3.51, 12.024], [5.926, 2.509, 11.541], [4.601, 8.075, 12.819], [7.628, 3.098, 19.56], [8.037, 5.106, 13.749], [0.808, 7.077, 17.16], [5.1, 7.001, 14.478], [9.749, 5.244, 16.888], [1.052, 8.484, 19.447], [0.446, 0.095, 14.336], [4.486, 2.076, 16.933], [2.78, 3.41, 15.262], [0.619, 6.691, 13.719], [10.204, 8.276, 18.13], [9.22, 0.561, 15.699], [6.579, 1.743, 15.404], [9.391, 9.935, 18.092], [1.528, 9.557, 15.86], [3.362, 1.424, 20.205]]}, "structure_after_r2SCAN": {"cell_angstrom": [10.5, 10.5, 29.0], "elements": "O O O O O O Si O Si Si Si O O O O O Si Si Si O O O O O O Si Si Si O O O Si O O O O Si O O O O Si O O O O Si Si O O Si Si O O Si O O O O O Si Si Si Si O O O Si O O O Si O O Hf O O Hf O Hf O O O Hf O Hf O O O O Hf O Hf Hf Hf Hf O O O O O O Hf O O O Hf O Hf O O O O Hf O O Hf Hf O O O Hf O O Hf O Hf O O O Hf Hf O O O Hf Hf O O O O Hf O O O Ga O O Y Y O Y Y O Y O O Y Ga O O O O O", "tags": "10111001101101000101001001100010000101111001000010001111001111100101010121112212222122111221211121121122211112112222121221122112211122122111222111111111111111111111", "positions_angstrom": [[7.757, 2.551, 9.836], [5.072, 6.774, 6.433], [5.55, 4.361, 9.701], [7.511, 4.79, 11.283], [1.824, 5.427, 12.228], [7.881, 7.636, 6.096], [1.552, 8.604, 6.438], [5.882, 8.832, 10.593], [4.004, 4.916, 9.684], [4.148, 9.952, 6.271], [8.264, 8.319, 14.316], [3.746, 6.278, 10.607], [2.979, 3.093, 6.34], [1.436, 10.322, 12.508], [3.766, 5.393, 8.163], [9.77, 1.144, 8.527], [4.413, 2.364, 6.572], [4.672, 9.186, 11.611], [8.202, 1.289, 8.931], [2.929, 3.864, 10.268], [1.189, 4.68, 7.922], [5.832, 3.13, 6.264], [3.282, 9.269, 10.726], [2.469, 7.542, 7.303], [9.342, 5.638, 5.374], [2.188, 6.488, 11.039], [4.546, 1.577, 11.682], [9.357, 4.074, 5.821], [6.7, 7.83, 8.287], [0.802, 9.751, 7.302], [1.286, 6.475, 9.709], [0.252, 5.694, 8.783], [4.373, 0.968, 5.723], [9.897, 6.681, 7.782], [2.63, 5.498, 5.84], [8.115, 7.443, 10.304], [3.447, 0.871, 8.725], [7.114, 7.416, 13.58], [0.799, 9.875, 9.933], [0.911, 2.947, 13.149], [9.41, 6.167, 12.193], [7.42, 2.819, 6.543], [1.883, 1.278, 8.541], [0.615, 2.453, 15.689], [0.444, 3.66, 5.733], [4.423, 2.023, 8.16], [1.805, 4.212, 6.465], [0.62, 0.262, 8.541], [9.512, 9.064, 13.577], [3.784, 10.035, 7.863], [9.432, 7.019, 6.242], [6.34, 7.835, 6.71], [4.994, 0.14, 12.304], [9.574, 5.143, 9.757], [7.157, 8.642, 9.642], [0.103, 4.992, 14.752], [8.34, 2.939, 5.135], [7.462, 1.465, 7.477], [2.393, 4.011, 17.75], [3.51, 2.389, 12.591], [3.274, 4.093, 16.384], [8.641, 5.974, 10.797], [0.976, 3.63, 14.627], [3.541, 6.37, 6.888], [8.438, 3.956, 7.219], [7.784, 10.193, 9.418], [2.795, 9.296, 5.565], [6.651, 3.542, 10.564], [5.598, 9.187, 6.145], [7.396, 9.298, 15.259], [0.24, 7.899, 5.699], [1.736, 9.45, 11.214], [7.187, 3.914, 21.506], [1.537, 7.856, 11.718], [1.791, 7.282, 19.363], [8.191, 4.372, 15.71], [7.187, 10.915, 21.507], [3.349, 2.16, 22.003], [5.12, 4.104, 18.924], [0.683, 7.409, 23.098], [7.231, 2.162, 23.464], [9.715, 7.411, 21.705], [9.714, 3.911, 21.707], [1.118, 3.784, 19.295], [1.978, 5.66, 23.475], [0.684, 3.909, 23.099], [8.202, 9.184, 19.897], [9.116, 7.05, 14.993], [3.878, 1.114, 10.269], [7.23, 5.662, 23.462], [5.938, 3.909, 23.093], [4.245, 8.828, 16.105], [8.601, 5.66, 21.991], [7.579, 7.351, 19.252], [7.231, 0.649, 15.995], [1.885, 10.826, 19.434], [10.037, 2.16, 23.519], [3.356, 10.97, 18.004], [3.23, 9.188, 19.853], [4.791, 2.159, 23.524], [7.542, 2.323, 17.415], [5.94, 5.078, 14.422], [0.684, 10.909, 23.099], [10.037, 5.661, 23.521], [1.937, 7.413, 21.517], [9.914, 3.904, 18.041], [6.301, 3.831, 15.911], [8.383, 5.681, 19.905], [9.705, 2.085, 17.151], [9.713, 10.909, 21.708], [5.856, 1.677, 19.53], [6.234, 10.311, 17.725], [4.462, 10.91, 21.712], [5.938, 7.408, 23.092], [1.978, 2.163, 23.476], [4.79, 9.158, 23.524], [2.207, 8.28, 16.202], [8.601, 2.16, 21.991], [2.389, 7.23, 14.655], [1.936, 3.914, 21.516], [7.188, 7.414, 21.506], [4.714, 5.984, 18.376], [3.221, 7.509, 17.887], [1.978, 9.162, 23.473], [3.35, 9.159, 22.002], [8.594, 2.09, 19.892], [4.538, 9.272, 18.05], [4.791, 5.659, 23.524], [7.23, 9.161, 23.461], [5.626, 7.76, 18.921], [7.524, 11.022, 19.303], [4.34, 2.3, 18.538], [10.036, 9.158, 23.521], [4.462, 3.91, 21.712], [4.248, 5.423, 16.439], [5.938, 10.908, 23.093], [8.601, 9.16, 21.991], [0.685, 5.675, 19.516], [0.652, 1.721, 18.622], [3.331, 5.904, 19.862], [4.462, 7.409, 21.71], [3.349, 5.659, 22.003], [1.936, 10.916, 21.517], [8.824, 7.71, 17.74], [6.758, 5.659, 17.81], [2.294, 3.587, 12.003], [5.884, 2.538, 11.554], [4.449, 8.099, 12.751], [7.344, 3.835, 19.25], [8.01, 5.361, 13.748], [0.802, 7.314, 17.249], [5.004, 7.206, 14.488], [9.567, 5.796, 16.855], [0.749, 9.209, 18.99], [0.198, 0.419, 14.163], [4.376, 2.895, 16.563], [2.525, 4.076, 14.981], [0.48, 6.931, 13.545], [10.063, 9.076, 17.527], [9.001, 1.182, 15.334], [6.359, 2.094, 15.014], [8.966, 10.661, 17.714], [0.713, 9.682, 16.043], [2.872, 2.249, 19.894]]}, "run_times": ["melt and quench of 2 cells with the learned potential PET-MAD, 64 runs (164 atoms): 2,831 to 5,038 s each on 4 vCPUs (AMD EPYC, Intel Xeon).", "r²SCAN relaxation, 128 runs (164 atoms): 103 to 878 s each on 16 vCPUs (AMD EPYC, Intel Xeon).", "HSE06 single point, 4 runs (164 atoms): 434 to 702 s each on 16 vCPUs (AMD EPYC, Intel Xeon)."]}